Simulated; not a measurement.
{"formula": "Sr2CuO2F2", "space_group": "I4/mmm", "property": "magnetic ground state among collinear orders", "method": {"name": "r²SCAN", "program": "dft", "known_error": "On insulators without a U in our tests, it told rightly whether a magnet has a net moment or is an antiferromagnet in 124 of 135, missed measured ordered moments by 0.4 μB on average, and gave an order to 9 of 22 that really have none. Its competing phases and elements may have used any of our builds. Put on one zero, their energies agreed within 0.13 meV per atom in nine of ten, but about one magnetic run in fifty ended in another state."}, "notes": ["The moments are spins alone, and a site's is that within a sphere whose radius is about 0.4 of its atom's shortest bond."], "caution": "Some of these results are doubtful; see the notes after them.", "structure": {"cell": {"a": 3.834, "c": 13.45}, "sites": [["Sr", "4e", 0, 0, 0.3734], ["Cu", "2a", 0, 0, 0], ["O", "4c", 0, 0.5, 0], ["F", "4e", 0, 0, 0.1895]], "relaxed_in": "r²SCAN", "starting_structure": "a calculated one from the Open Quantum Materials Database"}, "values": {"magnetic_order": "antiferromagnetic", "kind_of_order_is_decided_in_this_method": true, "net_moment_μB_per_formula_unit": 0.0, "site_moments_μB": {"Cu": [0.5, -0.5]}, "list_of_orders": [{"order": "the ground state's order (spins opposed in all of the Cu–Cu pairs at 3.83 Å)", "energy_meV_per_magnetic_atom": -66}, {"order": "parallel spins (0.1 μB on Cu)", "energy_meV_per_magnetic_atom": 0}]}, "ground_state": {"method": "r²SCAN", "program": "dft", "energy_above_hull_meV_per_atom": 52}, "notes_on_the_results": {"notes": ["By their coarse meshes of k-points, the list's energies can be several meV off.", "Another structure of this formula, one from the Materials Project in space group I4/mmm too but with its atoms arranged differently, lies 29 meV per atom below the crystal.", "Spins are opposed in all of the Cu–Cu pairs at 3.83 Å and in none at 5.42 Å. The spins form alternating (110) layers, 2.7 Å apart. The pairs that O bridges at over 140° are Cu–O–Cu at 3.83 Å (180°), all opposed.", "This is the lowest state found from six collinear starts. The list's distances and energies, per Cu, are from rougher runs with fewer k-points, on the structure relaxed from parallel spins. With the two compared states relaxed and with the full k-points, this state lies 73 meV per Cu below parallel spins. In the list, the state at 0 is a metal.", "Without a U, the gap in r²SCAN of a compound with moments on an open d shell can be several times too narrow."]}}